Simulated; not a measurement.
{"formula": "La12InGe5", "space_group": "Immm", "property": "Bader charges", "method": {"name": "r²SCAN, with Bader's analysis of the density", "program": "our DFT code", "known_error": "In our tests on over 100 crystals, our DFT code's and VASP's mean charges of an element differed by 0.01 e in the median, and by about 0.3 e at most, in perchlorates, where our DFT code's match a calculation with all the electrons."}, "notes": ["Sites are numbered by element in the order of the structure's list, and are given only where an element's atoms differ by 0.05 e or more.", "A Bader charge is not an oxidation state: in a salt it's usually smaller, and in an alloy it also counts how the atoms share the space.", "Our own script averages the atoms' charges, and gives any maximum of the density on a bond between two like atoms of a non-metal or metalloid to those atoms.", "Electrons between the atoms, as in an electride, count as an atom's unless the density has a maximum there."], "caution": "The crystal's structure or ground state is in some doubt; see the notes after the results.", "values": {"mean_charges_e": {"La": 0.86, "In": -2.05, "Ge": -1.66}, "charges_of_unlike_sites_e": {"La1": 0.7, "La2": 0.93, "La3": 0.96, "Ge1": -2.03, "Ge2": -1.55, "Ge3": -1.58}, "mean_basin_volumes_Å3": {"La": 30.2, "In": 47.0, "Ge": 31.4}}, "structure": {"cell": {"a": 9.973, "b": 10.361, "c": 10.955}, "sites": [["La", "8l", 0, 0.1975, 0.2657], ["La", "8m", 0.2913, 0, 0.1787], ["La", "8n", 0.2337, 0.3197, 0], ["In", "2a", 0, 0, 0], ["Ge", "2c", 0.5, 0.5, 0], ["Ge", "4h", 0, 0.3738, 0.5], ["Ge", "4j", 0.5, 0, 0.3846]], "relaxed_in": "r²SCAN", "starting_structure": "a calculated one from the Alexandria database"}, "ground_state": {"method": "r²SCAN", "program": "our DFT code", "energy_above_hull_meV_per_atom": 74, "magnetic_order": "antiferromagnetic", "kind_of_order_is_decided_in_this_method": false}, "notes_on_the_results": {"notes": ["The remaining notes are on the crystal's structure and ground state.", "The magnetic order is undecided, since the lowest states are too close to rank with confidence. Only some starts reach its moments, and DFT often gives such a metal moments that the real one lacks, so this one's may not be real."]}, "run_times": {"this_property": ["Our DFT code, r²SCAN single point with Bader charges, 2 runs (18 atoms, 192 k-points, spin-polarised): 3.9 to 4.6 min each on 16 vCPUs (AMD EPYC)."]}}